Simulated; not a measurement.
{"material": "amorphous Ta₂O₅ on Ge", "family": "amorphous insulators on silicon, germanium and other cubic channels", "design": {"channel": "Ge", "host": "Ta", "guest": "Ta", "share": 0.5, "nitrogen": 0}, "what": "one periodic stack of amorphous Ta₂O₅ and Ge(001), with two interfaces", "formula": "Ta34Ge88O101", "method": "A stack is periodic, with two abrupt interfaces on Ge(001), and has no native oxide, interlayer, hydrogen or fixed charge. The insulator has just enough extra anions to take the electrons of the faces' cut bonds. The insulator was melted and quenched between the faces by the learned potential PET-MAD, with every mass set to 25 u, under restraints that keep the channel whole, its back bonds free of anions, the anions apart and the film unpolarised. Then r²SCAN relaxed it for up to about eight steps at one k-point, with the channel's inner planes held, and lined up the two sides by the potentials at their atoms. The insulator's edges are medians over 6 cells of the glass alone, which PET-MAD quenched and r²SCAN relaxed. They are from PBE0 with 1/ε∞ of exact exchange, in one snapshot of PET-MAD's zero-point and 300 K vibrations. The channel's edges are HSE06's at r²SCAN's lattice, with the valence edge raised as spin–orbit coupling raises r²SCAN's. The code is our DFT code, but for the channel's lattice and spin–orbit shift and the glass's ε∞, which are VASP's.", "check_against_measurements": {"summary": "This method failed its check, against internal photoemission from one group on 12 channels and photoemission from seven groups on silicon. Between channels, a change in the insulator's conduction edge over the channel's valence edge was 0.68 eV off (root mean square), where 0.5 was allowed and predicting no change gives 0.70. A change of insulator was 0.69 eV off for electrons, against 0.64, and 0.87 for holes, against 0.92. Without silica, both were about twice as far off as predicting no change. Against internal photoemission, the conduction edges of insulators other than silica lay 0.5 eV too low on silicon, on average, and 0.5 eV too high on germanium. Barriers for holes were 0.7 eV too high on average, and Al₂O₃'s and HfO₂'s on silicon 0.9 to 2.3 eV too high. Nine of the alloy channels weren't compared, SiGe among them. The channel's gap, which the barrier for electrons subtracts, is unchecked, as are the density, the permittivity and the bonds.", "properties": {}}, "caveats": ["The potential feels no long-range field, and it sets where the ions near the interface end up, and so the interface's dipole. Melting eight pairs again in r²SCAN moved their mean barriers by up to 0.7 eV, and the standard errors leave that out.", "A stack has a gap if r²SCAN gives it over 0.3 eV at its one k-point. The others are averaged in, and the mean is unsound if they are the majority.", "By our own rule, a cell is partly crystallised if its cations' strongest Bragg peak is over half a perfect crystal's. Glassy ones have 0.15 to 0.4 of it, and some lie between.", "The hybrid's gaps of these glasses can miss those of real films by about 2 eV either way. Silica's is 9.9 eV against a measured 8.9 (Afanas'ev and Stesmans, 2000)."], "this_stack": {"electron_barrier_ev": 1.814, "hole_barrier_ev": 3.247, "r2scan_gap_at_one_k_point_ev": 0.864}, "mean_of_all_stacks": {"electron_barrier_ev": 1.592, "hole_barrier_ev": 3.469, "percent_with_a_gap": 100.0}, "partly_crystallised": false, "strongest_bragg_peak_of_the_cations": 0.226, "mean_atom_of_the_channel_faces": {"bonds_to_insulator_anions": 2.125, "bonds_to_insulator_cations": 0.0, "bonds_along_the_face": 0.0, "share_with_under_four_bonds": 0.0}, "largest_force_left_ev_angstrom": 0.07, "quench_ps": 13.8, "structure_from_learned_potential": {"lattice_angstrom": [[11.361, 0.0, 0.0], [0.0, 11.361, 0.0], [0.0, 0.0, 33.086]], "sites_fractional": [["Ge", 0.9785, 0.996, 0.4287], ["Ge", 0.2818, 0.2714, 0.4201], ["Ge", 0.9974, 0.4458, 0.4474], ["Ge", 0.2598, 0.7828, 0.4309], ["Ge", 0.4744, 0.9839, 0.4288], ["Ge", 0.7713, 0.2824, 0.4275], ["Ge", 0.4802, 0.4835, 0.4287], ["Ge", 0.7845, 0.7709, 0.4245], ["Ge", 0.1232, 0.3849, 0.3881], ["Ge", 0.3834, 0.1231, 0.3816], ["Ge", 0.1214, 0.885, 0.3862], ["Ge", 0.3716, 0.6345, 0.3899], ["Ge", 0.6255, 0.3828, 0.3854], ["Ge", 0.8748, 0.1357, 0.3857], ["Ge", 0.6282, 0.8788, 0.3886], ["Ge", 0.8994, 0.614, 0.3906], ["Ge", 0.0047, 0.2549, 0.3439], ["Ge", 0.2493, 0.0024, 0.3427], ["Ge", 0.0, 0.7503, 0.3443], ["Ge", 0.2506, 0.5076, 0.3451], ["Ge", 0.5067, 0.2532, 0.3424], ["Ge", 0.7488, 0.0049, 0.3443], ["Ge", 0.5029, 0.7527, 0.3454], ["Ge", 0.7571, 0.51, 0.345], ["Ge", 0.125, 0.125, 0.3004], ["Ge", 0.375, 0.375, 0.3004], ["Ge", 0.125, 0.625, 0.3004], ["Ge", 0.375, 0.875, 0.3004], ["Ge", 0.625, 0.125, 0.3004], ["Ge", 0.875, 0.375, 0.3004], ["Ge", 0.625, 0.625, 0.3004], ["Ge", 0.875, 0.875, 0.3004], ["Ge", 0.0, 0.0, 0.2575], ["Ge", 0.25, 0.25, 0.2575], ["Ge", 0.0, 0.5, 0.2575], ["Ge", 0.25, 0.75, 0.2575], ["Ge", 0.5, 0.0, 0.2575], ["Ge", 0.75, 0.25, 0.2575], ["Ge", 0.5, 0.5, 0.2575], ["Ge", 0.75, 0.75, 0.2575], ["Ge", 0.125, 0.375, 0.2146], ["Ge", 0.375, 0.125, 0.2146], ["Ge", 0.125, 0.875, 0.2146], ["Ge", 0.375, 0.625, 0.2146], ["Ge", 0.625, 0.375, 0.2146], ["Ge", 0.875, 0.125, 0.2146], ["Ge", 0.625, 0.875, 0.2146], ["Ge", 0.875, 0.625, 0.2146], ["Ge", 0.0, 0.25, 0.1717], ["Ge", 0.25, 0.0, 0.1717], ["Ge", 0.0, 0.75, 0.1717], ["Ge", 0.25, 0.5, 0.1717], ["Ge", 0.5, 0.25, 0.1717], ["Ge", 0.75, 0.0, 0.1717], ["Ge", 0.5, 0.75, 0.1717], ["Ge", 0.75, 0.5, 0.1717], ["Ge", 0.125, 0.125, 0.1288], ["Ge", 0.375, 0.375, 0.1288], ["Ge", 0.125, 0.625, 0.1288], ["Ge", 0.375, 0.875, 0.1288], ["Ge", 0.625, 0.125, 0.1288], ["Ge", 0.875, 0.375, 0.1288], ["Ge", 0.625, 0.625, 0.1288], ["Ge", 0.875, 0.875, 0.1288], ["Ge", 0.0015, 0.9972, 0.0839], ["Ge", 0.2472, 0.2538, 0.0846], ["Ge", 0.0035, 0.5002, 0.0848], ["Ge", 0.2467, 0.7512, 0.0849], ["Ge", 0.5006, 0.0025, 0.0874], ["Ge", 0.7478, 0.2544, 0.0867], ["Ge", 0.4956, 0.5055, 0.0841], ["Ge", 0.756, 0.7454, 0.0854], ["Ge", 0.1358, 0.384, 0.0387], ["Ge", 0.3741, 0.1255, 0.0455], ["Ge", 0.1198, 0.8668, 0.0387], ["Ge", 0.3757, 0.6377, 0.0401], ["Ge", 0.6292, 0.3855, 0.0433], ["Ge", 0.8825, 0.1362, 0.0451], ["Ge", 0.6317, 0.8822, 0.0467], ["Ge", 0.9023, 0.645, 0.0422], ["Ge", 0.9895, 0.2709, 0.9989], ["Ge", 0.2786, 0.9762, 0.0037], ["Ge", 0.0429, 0.7549, 0.9762], ["Ge", 0.2335, 0.5389, 0.9946], ["Ge", 0.5075, 0.2437, 0.0042], ["Ge", 0.7318, 0.0371, 0.0063], ["Ge", 0.4979, 0.7823, 0.0014], ["Ge", 0.7904, 0.4903, 0.0077], ["O", 0.1677, 0.0664, 0.6981], ["O", 0.3771, 0.3732, 0.445], ["O", 0.3554, 0.4049, 0.6984], ["O", 0.7001, 0.9667, 0.4984], ["Ta", 0.3743, 0.5316, 0.7367], ["O", 0.7877, 0.0859, 0.6425], ["O", 0.0278, 0.5625, 0.4811], ["O", 0.8782, 0.3738, 0.9885], ["O", 0.2138, 0.0427, 0.9606], ["O", 0.9892, 0.3473, 0.8689], ["Ta", 0.683, 0.1409, 0.9235], ["O", 0.8011, 0.707, 0.7374], ["O", 0.899, 0.7584, 0.9549], ["O", 0.2427, 0.1897, 0.4648], ["Ta", 0.1053, 0.6817, 0.6854], ["O", 0.3336, 0.4353, 0.544], ["Ta", 0.6749, 0.5972, 0.7478], ["O", 0.0329, 0.3048, 0.7728], ["Ta", 0.7562, 0.4157, 0.8038], ["O", 0.1244, 0.82, 0.5565], ["O", 0.0187, 0.2262, 0.9479], ["O", 0.9412, 0.1204, 0.8313], ["Ta", 0.8654, 0.4034, 0.5871], ["O", 0.2424, 0.2089, 0.7672], ["O", 0.3974, 0.0915, 0.6904], ["Ta", 0.8184, 0.0793, 0.5887], ["O", 0.7195, 0.4, 0.8611], ["Ta", 0.4382, 0.8377, 0.7679], ["O", 0.3355, 0.9347, 0.8891], ["O", 0.1903, 0.7451, 0.4778], ["O", 0.1002, 0.6087, 0.9787], ["O", 0.1161, 0.3051, 0.6958], ["Ta", 0.3396, 0.2837, 0.808], ["O", 0.2527, 0.3712, 0.6214], ["O", 0.8111, 0.9257, 0.566], ["O", 0.3976, 0.3416, 0.8639], ["O", 0.5248, 0.5139, 0.4796], ["O", 0.3685, 0.8831, 0.4481], ["O", 0.537, 0.0806, 0.9049], ["O", 0.6842, 0.7224, 0.55], ["O", 0.532, 0.2652, 0.5182], ["Ta", 0.3837, 0.3898, 0.9185], ["O", 0.2168, 0.3491, 0.9196], ["O", 0.4731, 0.2404, 0.7696], ["O", 0.7609, 0.1369, 0.8762], ["Ta", 0.1882, 0.9566, 0.9111], ["O", 0.3176, 0.8884, 0.7309], ["O", 0.5416, 0.6572, 0.6147], ["O", 0.0507, 0.9348, 0.8779], ["O", 0.2352, 0.993, 0.6204], ["Ta", 0.8046, 0.0679, 0.7047], ["O", 0.3918, 0.8842, 0.9819], ["Ta", 0.7727, 0.0876, 0.8171], ["O", 0.435, 0.8723, 0.8224], ["O", 0.1746, 0.8196, 0.6697], ["O", 0.8544, 0.2434, 0.5721], ["O", 0.9307, 0.7592, 0.5179], ["Ta", 0.7747, 0.824, 0.5191], ["O", 0.8556, 0.9212, 0.8179], ["O", 0.9032, 0.478, 0.8125], ["O", 0.1469, 0.5629, 0.647], ["O", 0.6506, 0.1548, 0.7034], ["O", 0.6097, 0.1322, 0.9872], ["O", 0.7338, 0.2085, 0.4737], ["Ta", 0.0072, 0.969, 0.8238], ["Ta", 0.133, 0.9727, 0.5776], ["Ta", 0.0817, 0.6894, 0.5161], ["Ta", 0.6918, 0.6029, 0.5913], ["O", 0.5999, 0.7411, 0.9638], ["O", 0.1236, 0.5527, 0.8124], ["Ta", 0.1613, 0.6945, 0.7863], ["O", 0.9499, 0.6942, 0.6722], ["O", 0.5818, 0.4792, 0.5644], ["O", 0.4057, 0.6562, 0.6962], ["O", 0.723, 0.7363, 0.4716], ["O", 0.6603, 0.5553, 0.8042], ["Ta", 0.2058, 0.4211, 0.675], ["O", 0.3818, 0.1253, 0.8333], ["O", 0.992, 0.0473, 0.59], ["O", 0.1259, 0.825, 0.8149], ["O", 0.1415, 0.8197, 0.9406], ["O", 0.5602, 0.7395, 0.7567], ["Ta", 0.6808, 0.4678, 0.91], ["Ta", 0.5083, 0.1295, 0.7293], ["Ta", 0.1155, 0.1848, 0.4985], ["O", 0.6425, 0.8485, 0.6727], ["O", 0.7146, 0.87, 0.9027], ["O", 0.776, 0.6999, 0.6254], ["Ta", 0.5178, 0.7379, 0.6632], ["O", 0.7401, 0.5395, 0.9603], ["O", 0.853, 0.9123, 0.6932], ["O", 0.6848, 0.3051, 0.9333], ["O", 0.1433, 0.5782, 0.5527], ["O", 0.7582, 0.4594, 0.624], ["O", 0.9375, 0.1538, 0.7129], ["Ta", 0.0984, 0.2572, 0.8992], ["O", 0.5302, 0.5029, 0.7403], ["O", 0.6705, 0.1115, 0.5607], ["O", 0.0715, 0.0356, 0.7737], ["O", 0.1849, 0.0646, 0.5355], ["O", 0.7452, 0.2469, 0.7994], ["O", 0.762, 0.455, 0.7461], ["O", 0.0234, 0.4228, 0.599], ["O", 0.6503, 0.6365, 0.6885], ["O", 0.7292, 0.6237, 0.8915], ["O", 0.819, 0.5215, 0.5529], ["O", 0.1408, 0.2905, 0.5448], ["Ta", 0.1817, 0.4234, 0.5734], ["O", 0.1922, 0.5495, 0.7194], ["Ta", 0.2848, 0.9574, 0.6779], ["O", 0.3353, 0.4363, 0.7844], ["O", 0.0186, 0.0642, 0.4756], ["O", 0.8448, 0.413, 0.4432], ["Ta", 0.7413, 0.7439, 0.9311], ["O", 0.3242, 0.5173, 0.9517], ["O", 0.8821, 0.8833, 0.4456], ["O", 0.4126, 0.8647, 0.6542], ["O", 0.5184, 0.984, 0.7538], ["O", 0.0705, 0.7251, 0.742], ["Ta", 0.1009, 0.1641, 0.7383], ["Ta", 0.4882, 0.4198, 0.5253], ["O", 0.1867, 0.3085, 0.838], ["Ta", 0.6312, 0.1193, 0.505], ["O", 0.3263, 0.6864, 0.7745], ["Ta", 0.7889, 0.7576, 0.6827], ["O", 0.5208, 0.4907, 0.9115], ["O", 0.7856, 0.0432, 0.9557], ["O", 0.0331, 0.3126, 0.4755], ["O", 0.4418, 0.2833, 0.9564], ["O", 0.5023, 0.0696, 0.4725], ["Ta", 0.4679, 0.0108, 0.8567], ["O", 0.1664, 0.1156, 0.8864], ["Ta", 0.0526, 0.3977, 0.817], ["O", 0.7691, 0.046, 0.7598], ["O", 0.6152, 0.0303, 0.8294]]}, "structure_after_r2scan": {"lattice_angstrom": [[11.361, 0.0, 0.0], [0.0, 11.361, 0.0], [0.0, 0.0, 33.086]], "sites_fractional": [["Ge", 0.9738, 0.9851, 0.4298], ["Ge", 0.279, 0.261, 0.4209], ["Ge", 0.9936, 0.4355, 0.444], ["Ge", 0.2599, 0.7727, 0.4293], ["Ge", 0.4717, 0.9749, 0.4278], ["Ge", 0.7676, 0.2729, 0.4276], ["Ge", 0.4755, 0.4754, 0.4285], ["Ge", 0.7799, 0.7626, 0.4208], ["Ge", 0.1236, 0.3737, 0.3879], ["Ge", 0.3813, 0.1166, 0.3818], ["Ge", 0.1189, 0.8782, 0.387], ["Ge", 0.3709, 0.6269, 0.3892], ["Ge", 0.623, 0.3766, 0.3861], ["Ge", 0.8741, 0.1287, 0.3866], ["Ge", 0.6258, 0.8746, 0.3874], ["Ge", 0.8993, 0.6083, 0.39], ["Ge", 0.0015, 0.2496, 0.3434], ["Ge", 0.2454, 0.9983, 0.3424], ["Ge", 0.9972, 0.7467, 0.3435], ["Ge", 0.2478, 0.5019, 0.3446], ["Ge", 0.5034, 0.2499, 0.3421], ["Ge", 0.747, 0.0024, 0.3437], ["Ge", 0.5, 0.7491, 0.3443], ["Ge", 0.7548, 0.5066, 0.3447], ["Ge", 0.125, 0.125, 0.3004], ["Ge", 0.375, 0.375, 0.3004], ["Ge", 0.125, 0.625, 0.3004], ["Ge", 0.375, 0.875, 0.3004], ["Ge", 0.625, 0.125, 0.3004], ["Ge", 0.875, 0.375, 0.3004], ["Ge", 0.625, 0.625, 0.3004], ["Ge", 0.875, 0.875, 0.3004], ["Ge", 0.0, 0.0, 0.2575], ["Ge", 0.25, 0.25, 0.2575], ["Ge", 0.0, 0.5, 0.2575], ["Ge", 0.25, 0.75, 0.2575], ["Ge", 0.5, 0.0, 0.2575], ["Ge", 0.75, 0.25, 0.2575], ["Ge", 0.5, 0.5, 0.2575], ["Ge", 0.75, 0.75, 0.2575], ["Ge", 0.125, 0.375, 0.2146], ["Ge", 0.375, 0.125, 0.2146], ["Ge", 0.125, 0.875, 0.2146], ["Ge", 0.375, 0.625, 0.2146], ["Ge", 0.625, 0.375, 0.2146], ["Ge", 0.875, 0.125, 0.2146], ["Ge", 0.625, 0.875, 0.2146], ["Ge", 0.875, 0.625, 0.2146], ["Ge", 0.0, 0.25, 0.1717], ["Ge", 0.25, 0.0, 0.1717], ["Ge", 0.0, 0.75, 0.1717], ["Ge", 0.25, 0.5, 0.1717], ["Ge", 0.5, 0.25, 0.1717], ["Ge", 0.75, 0.0, 0.1717], ["Ge", 0.5, 0.75, 0.1717], ["Ge", 0.75, 0.5, 0.1717], ["Ge", 0.125, 0.125, 0.1288], ["Ge", 0.375, 0.375, 0.1288], ["Ge", 0.125, 0.625, 0.1288], ["Ge", 0.375, 0.875, 0.1288], ["Ge", 0.625, 0.125, 0.1288], ["Ge", 0.875, 0.375, 0.1288], ["Ge", 0.625, 0.625, 0.1288], ["Ge", 0.875, 0.875, 0.1288], ["Ge", 0.0046, 0.9939, 0.0846], ["Ge", 0.2502, 0.2489, 0.0854], ["Ge", 0.0037, 0.499, 0.0844], ["Ge", 0.249, 0.7484, 0.0848], ["Ge", 0.5025, 0.9997, 0.0875], ["Ge", 0.7482, 0.2508, 0.0869], ["Ge", 0.498, 0.5003, 0.0843], ["Ge", 0.7585, 0.7432, 0.0855], ["Ge", 0.1349, 0.3755, 0.0399], ["Ge", 0.3723, 0.1174, 0.0447], ["Ge", 0.1202, 0.8615, 0.0386], ["Ge", 0.3762, 0.6286, 0.04], ["Ge", 0.625, 0.3744, 0.0423], ["Ge", 0.8787, 0.1277, 0.0455], ["Ge", 0.6308, 0.8745, 0.0466], ["Ge", 0.8932, 0.6336, 0.0396], ["Ge", 0.9844, 0.2653, 0.0021], ["Ge", 0.2801, 0.9651, 0.0035], ["Ge", 0.029, 0.7314, 0.9813], ["Ge", 0.2346, 0.5238, 0.9955], ["Ge", 0.508, 0.2286, 0.0036], ["Ge", 0.7304, 0.0256, 0.0066], ["Ge", 0.4995, 0.7712, 0.0019], ["Ge", 0.782, 0.4768, 0.0062], ["O", 0.1683, 0.0138, 0.698], ["O", 0.3727, 0.3648, 0.4455], ["O", 0.3651, 0.3537, 0.6948], ["O", 0.6944, 0.9508, 0.4963], ["Ta", 0.3806, 0.4859, 0.7322], ["O", 0.784, 0.0452, 0.6415], ["O", 0.0331, 0.5433, 0.48], ["O", 0.8814, 0.3707, 0.9864], ["O", 0.2215, 0.026, 0.9585], ["O", 0.9875, 0.3008, 0.8686], ["Ta", 0.6813, 0.1122, 0.9216], ["O", 0.8142, 0.6562, 0.7333], ["O", 0.8922, 0.7322, 0.9527], ["O", 0.2391, 0.1822, 0.4663], ["Ta", 0.1196, 0.6328, 0.6763], ["O", 0.3283, 0.4218, 0.5479], ["Ta", 0.6821, 0.554, 0.7442], ["O", 0.0251, 0.2493, 0.7715], ["Ta", 0.7474, 0.368, 0.8015], ["O", 0.1235, 0.8121, 0.5516], ["O", 0.0174, 0.2052, 0.953], ["O", 0.9398, 0.0691, 0.8296], ["Ta", 0.8635, 0.375, 0.5839], ["O", 0.2425, 0.1627, 0.7668], ["O", 0.3975, 0.0508, 0.6896], ["Ta", 0.8173, 0.0508, 0.5877], ["O", 0.6916, 0.3647, 0.8568], ["Ta", 0.4384, 0.794, 0.7656], ["O", 0.3375, 0.8973, 0.8906], ["O", 0.1935, 0.726, 0.4758], ["O", 0.1041, 0.5921, 0.9777], ["O", 0.126, 0.2535, 0.6954], ["Ta", 0.3412, 0.2445, 0.8075], ["O", 0.2428, 0.31, 0.6173], ["O", 0.8135, 0.9047, 0.5613], ["O", 0.3943, 0.3089, 0.8622], ["O", 0.5152, 0.5033, 0.4799], ["O", 0.3674, 0.8733, 0.4471], ["O", 0.5371, 0.048, 0.9032], ["O", 0.6901, 0.7016, 0.5455], ["O", 0.5269, 0.25, 0.5177], ["Ta", 0.3796, 0.3646, 0.9172], ["O", 0.2133, 0.3231, 0.9169], ["O", 0.4744, 0.1972, 0.7695], ["O", 0.7604, 0.0987, 0.8748], ["Ta", 0.1892, 0.9255, 0.9122], ["O", 0.3199, 0.8429, 0.7286], ["O", 0.5493, 0.6348, 0.6115], ["O", 0.0675, 0.8885, 0.8731], ["O", 0.2413, 0.962, 0.6195], ["Ta", 0.8077, 0.0196, 0.7028], ["O", 0.3932, 0.8721, 0.9823], ["Ta", 0.7728, 0.0382, 0.8162], ["O", 0.4301, 0.8322, 0.8201], ["O", 0.1883, 0.7725, 0.6632], ["O", 0.8611, 0.2121, 0.5708], ["O", 0.9301, 0.7394, 0.5136], ["Ta", 0.775, 0.8067, 0.5131], ["O", 0.8524, 0.8711, 0.8181], ["O", 0.8938, 0.4218, 0.8131], ["O", 0.1775, 0.5128, 0.6374], ["O", 0.653, 0.1082, 0.7036], ["O", 0.6094, 0.1175, 0.9865], ["O", 0.7328, 0.1949, 0.4738], ["Ta", 0.0063, 0.917, 0.8212], ["Ta", 0.1343, 0.958, 0.5766], ["Ta", 0.0823, 0.6728, 0.5138], ["Ta", 0.6958, 0.5784, 0.585], ["O", 0.5999, 0.7244, 0.9641], ["O", 0.1132, 0.4976, 0.8024], ["Ta", 0.1592, 0.6412, 0.779], ["O", 0.9628, 0.6437, 0.665], ["O", 0.5792, 0.4618, 0.5612], ["O", 0.4112, 0.6085, 0.6913], ["O", 0.7165, 0.7195, 0.4672], ["O", 0.6642, 0.5205, 0.8], ["Ta", 0.2169, 0.3635, 0.671], ["O", 0.3836, 0.0857, 0.8337], ["O", 0.9908, 0.0176, 0.593], ["O", 0.1117, 0.7651, 0.8086], ["O", 0.1291, 0.8063, 0.9459], ["O", 0.5609, 0.6975, 0.7513], ["Ta", 0.6738, 0.4393, 0.9067], ["Ta", 0.5095, 0.0875, 0.7286], ["Ta", 0.1075, 0.1791, 0.498], ["O", 0.6549, 0.8077, 0.6733], ["O", 0.7095, 0.8357, 0.8993], ["O", 0.7838, 0.6689, 0.6209], ["Ta", 0.5273, 0.6997, 0.6622], ["O", 0.7235, 0.5162, 0.9586], ["O", 0.8655, 0.8659, 0.6905], ["O", 0.6879, 0.2779, 0.9305], ["O", 0.1351, 0.5677, 0.5541], ["O", 0.7524, 0.4312, 0.6189], ["O", 0.9399, 0.1055, 0.7105], ["Ta", 0.0925, 0.2244, 0.9032], ["O", 0.5356, 0.459, 0.7364], ["O", 0.6694, 0.0901, 0.56], ["O", 0.072, 0.9872, 0.7725], ["O", 0.1776, 0.0683, 0.5387], ["O", 0.742, 0.1988, 0.7985], ["O", 0.7603, 0.407, 0.7437], ["O", 0.0134, 0.4037, 0.602], ["O", 0.6599, 0.5936, 0.6846], ["O", 0.7313, 0.5902, 0.889], ["O", 0.8211, 0.4947, 0.5488], ["O", 0.1214, 0.2996, 0.5413], ["Ta", 0.1753, 0.4138, 0.5769], ["O", 0.1983, 0.4998, 0.7115], ["Ta", 0.29, 0.9171, 0.6749], ["O", 0.34, 0.3923, 0.7804], ["O", 0.0172, 0.0499, 0.4769], ["O", 0.8391, 0.4056, 0.4422], ["Ta", 0.7373, 0.7128, 0.9294], ["O", 0.3224, 0.4872, 0.9528], ["O", 0.8742, 0.8733, 0.4464], ["O", 0.4251, 0.8287, 0.6542], ["O", 0.5177, 0.9414, 0.7527], ["O", 0.0836, 0.679, 0.7321], ["Ta", 0.1043, 0.1164, 0.7375], ["Ta", 0.478, 0.4034, 0.5241], ["O", 0.1865, 0.269, 0.8345], ["Ta", 0.6285, 0.1049, 0.5044], ["O", 0.3267, 0.637, 0.7699], ["Ta", 0.8009, 0.7132, 0.6788], ["O", 0.5148, 0.4668, 0.9087], ["O", 0.7794, 0.0149, 0.9555], ["O", 0.0239, 0.2949, 0.4699], ["O", 0.4425, 0.2607, 0.9546], ["O", 0.4992, 0.0586, 0.4718], ["Ta", 0.467, 0.9685, 0.8566], ["O", 0.153, 0.0819, 0.8881], ["Ta", 0.0471, 0.3448, 0.8146], ["O", 0.7753, 0.9983, 0.7586], ["O", 0.6151, 0.9838, 0.8292]]}, "definitions": "The barrier for holes is the channel's valence edge less the insulator's, and that for electrons is the insulator's conduction edge less the channel's. By our own rule, the glass's valence edge passes over one filled level for every 20 anions, which in oxides usually puts it 0.2 to 0.7 eV under the highest, and with nitrogen can put it further. Its conduction edge passes over up to as many empty levels that are spread over fewer than ten atoms.", "run_times": ["r²SCAN and HSE06 on the channel's crystal in our DFT code (8 atoms): 44 s on 16 vCPUs (Intel Xeon).", "melt, quench and vibrations of the glass with PET-MAD, 6 runs (98 atoms): 900 to 1,981 s each on 4 vCPUs (AMD EPYC, Intel Xeon).", "r²SCAN relaxation of the glass in our DFT code, 6 runs (98 atoms): 135 to 507 s each on 16 vCPUs (AMD EPYC, Intel Xeon).", "levels of the glass in our DFT code, once with HSE06 and twice with dielectric-dependent PBE0, 6 runs (98 atoms): 205 to 414 s each on 16 vCPUs (AMD EPYC).", "melt and quench of the insulator on the channel with PET-MAD, 10 runs (223 atoms): 546 to 2,212 s each on 16 vCPUs (AMD EPYC, Intel Xeon).", "r²SCAN relaxation of the stack in our DFT code, 10 runs (223 atoms): 285 to 540 s each on 16 vCPUs (AMD EPYC, Intel Xeon)."]}